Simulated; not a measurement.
{"formula": "LaCeBr6", "space_group": "P-6", "property": "effective masses", "method": {"name": "r²SCAN+U without spin–orbit coupling or phonons, as the bare bands' conductivity masses, averaged over each edge's carriers at 300 K", "program": "The DFT code and BoltzTraP2 26.3.1"}, "notes": ["A carrier's mass is the harmonic mean over directions.", "The distance to the next band is the least at one k-point, among the states within 0.1 eV of the edge.", "A density-of-states mass is that of one band with both spins which would hold as many carriers.", "The moments are held in their order, which a real crystal may have lost at 300 K. Another order, even of nearly the same energy, can halve or double a heavy mass.", "Values are capped at 50 mₑ. A heavier mass is only rough, and the interpolation's noise can make it far too light.", "These masses can depend strongly on the U, and with the same U two codes differed by a quarter in one of our tests. Real carriers in such a crystal may hop as small polarons, which are left out.", "The remaining notes are on the crystal's structure and ground state.", "In our tests on UO₂, CeO₂ and CeF₃, the gap in r²SCAN+U was about 1 to 3 eV too narrow (against the measured gaps in Chen and Kaltsoyannis, J. Phys. Chem. C 126, 11426, 2022; Lukens et al., Chemical Science, 2023; and Itoh et al., Journal of Luminescence, 2009).", "r²SCAN+U can choose the wrong magnetic order, or give one to a crystal that really has none."], "caution": "Some of these results are doubtful; see the notes after them.", "structure": {"cell": {"a": 8.078, "c": 4.472}, "sites": [["La", "1a", 0, 0, 0], ["Ce", "1d", "1/3", "2/3", 0.5], ["Br", "3j", 0.0565, 0.4224, 0], ["Br", "3k", 0.2797, 0.2469, 0.5]], "relaxed_in": "r²SCAN+U (U = 1 eV on Ce)", "starting_structure": "a calculated one from the Open Quantum Materials Database"}, "values": {"electron_mass_mₑ": "over 50", "electron_masses_by_direction_mₑ": {"in the ab plane": "over 50", "along c": 29}, "electron_density_of_states_mass_mₑ": 18, "effective_density_of_conduction_states_at_300_K_per_cm3": 2e+21, "conduction_bottom_at": "A", "distance_to_the_next_conduction_band_of_its_spin_eV": 0.0, "distance_to_the_conduction_bottom_of_the_other_spin_eV": 0.89, "hole_mass_mₑ": 33, "hole_masses_by_direction_mₑ": {"in the ab plane": "over 50", "along c": 12}, "hole_density_of_states_mass_mₑ": 13, "effective_density_of_valence_states_at_300_K_per_cm3": 1.2e+21, "valence_top_at": "M", "distance_to_the_next_valence_band_of_its_spin_eV": 0.56, "distance_to_the_valence_top_of_the_other_spin_eV": 0.56}, "ground_state": {"method": "r²SCAN+U", "program": "dft", "energy_above_hull_meV_per_atom": 0, "magnetic_order": "ferromagnetic", "kind_of_order_is_decided_in_this_method": false}, "notes_on_the_results": {"notes": ["Electrons, whose edge lies at A: 720 mₑ in the ab plane and 29.4 along c, with a harmonic mean of 82. Their density-of-states mass, that of one band with both spins which would hold as many carriers as all their valleys do, is 18.4 mₑ. At the edge's own wavevector, the next band of its spin lies 0.07 eV higher. Among the states within 0.1 eV of the edge, that vertical distance falls to zero. The other spin's edge lies about 0.89 eV higher.", "Holes, whose edge lies at M: 800 mₑ in the ab plane and 11.5 along c, with a harmonic mean of 33.4. Their density-of-states mass, that of one band with both spins which would hold as many carriers as all their valleys do, is 13.2 mₑ. At the edge's own wavevector, the next band of its spin lies 0.58 eV lower. Among the states within 0.1 eV of the edge, that vertical distance falls to about 0.56 eV. The other spin's edge lies about 0.56 eV lower.", "HSE06 puts the valence top at Γ, so the holes' masses may differ from these.", "The gap of these bands, 1.95 eV, is well under HSE06's, 4.32, so their edges may be other states than the real ones, or have other shapes.", "The conduction band may be cerium's 4f, which r²SCAN misplaces.", "The remaining notes are on the crystal's structure and ground state.", "The magnetic order is undecided, since the lowest states are too close to rank with confidence.", "The gap depends on the order: in r²SCAN+U and on the same k-points, another state, with opposed spins and no net moment, has a gap that is 0.07 eV wider."], "on_the_method": {"known_error": "We have no test on magnets or on bands as narrow as its electrons' and holes', whose masses depend strongly on the functional and the U, and whose real carriers often hop as small polarons."}}, "run_times": {"this_property": ["r²SCAN+U single point with band energies, 4 runs (8 atoms, 162 k-points, spin-polarised): from 28 s (bands at 44 k-points) to 2.3 min (bands at 320 k-points) on 16 vCPUs, summing to 5.0 min.", "r²SCAN+U single point with band energies (8 atoms, 162 k-points, bands at 1 k-point, spin-polarised): 2.8 min on 4 vCPUs (Intel Xeon).", "BoltzTraP2, band interpolation and Boltzmann transport (8 atoms, 4 bands, 45 irreducible k-points): 3 s on 4 vCPUs (AMD EPYC).", "Together these used 91 vCPU-minutes."]}}